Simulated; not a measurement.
{"formula": "NiPt", "space_group": "C2/m", "property": "surface energy and work function", "of": {"face": "(1 0 0)", "termination": "Ni, with Pt at 0.10 Å beneath it as cut"}, "method": {"name": "r²SCAN on a slab", "program": "dft", "known_error": "In our r²SCAN tests on four faces of Fe and Ni, work functions were 0.25 to 1.0 eV too low, and Fe's mean surface energy matched measurement; other magnets' are untested."}, "notes": ["The slab was started in the crystal's magnetic order, and no other was tried at the face.", "The surface stress is rough: in our test on one face of a metal, it went from 0.8 to 1.9 N/m with the mesh and the thickness.", "The moments are sizes, for each element's outermost atoms, however deep those lie. Each is within a sphere whose radius is about 0.4 of its atom's shortest bond, so a change in that bond at the face changes the value by that alone.", "The cut breaks 16.5 Ni–Ni (2.57 Å), 16.5 Ni–Pt (2.61 Å) and 16.5 Pt–Pt (2.76 Å) bonds per nm², for the two new faces together.", "The slab is bare and stoichiometric. A learned potential (PET-OMat) chose its cut and starting positions, from which r²SCAN relaxed it. A reconstruction may have been missed, and no other thickness was tried.", "The values leave out spin–orbit coupling.", "The remaining notes are on the crystal's structure and ground state.", "r²SCAN can give a metal moments that are too large, or that the real one lacks, and can choose the wrong order."], "caution": "The crystal's structure or ground state is in some doubt; see the notes after the results.", "values": {"surface_energy_J_per_m2": 1.75, "work_function_eV": 5.06, "tensile_surface_stress_averaged_over_directions_N_per_m": 2.6, "outer_atoms_move_out_from_slab_middle_A": {"Ni": -0.05}, "moment_within_spheres_of_topmost_atoms_μB": {"Ni": 1.06, "Pt": 0.39}, "their_moment_within_spheres_in_the_crystal_μB": {"Ni": 0.95, "Pt": 0.39}}, "structure": {"cell": {"a": 8.833, "b": 2.711, "c": 4.484, "beta": 101.89}, "sites": [["Ni", "4i", 0.1307, 0, 0.3702], ["Pt", "4i", 0.3803, 0, 0.146]], "relaxed_in": "r²SCAN", "starting_structure": "a calculated one from the Alexandria database", "slab": {"atoms": 12, "thickness_A": 13.0, "surface_cell": {"a": 2.71, "b": 4.48, "gamma": 90.0}}}, "ground_state": {"method": "r²SCAN", "program": "dft", "energy_above_hull_meV_per_atom": 35, "magnetic_order": "ferromagnetic"}, "notes_on_the_results": {"notes": ["Another cut of this face gives 1.79 J/m².", "The remaining notes are on the crystal's structure and ground state.", "The crystal lies 35 meV per atom above another structure of this formula, one from the Materials Project in space group P4/mmm."]}, "run_times": {"this_property": ["The learned potential PET-OMat, first guess at the structure, which DFT may not use (4 atoms): 12 s on 4 vCPUs (AMD EPYC).", "The learned potential PET-OMat, screening and relaxations of candidate slabs, 3 runs (at most 96 atoms): from 19 s (1 face) to 89 s (13 faces) on 16 vCPUs, summing to 2.2 min.", "r²SCAN relaxation in a fixed cell, 4 runs (12 atoms, spin-polarised, cell with vacuum): from 34 s (126 k-points, 4 steps) to 49 s (112 k-points, 6 steps) on 16 vCPUs (AMD EPYC), summing to 2.6 min.", "r²SCAN single point, 7 runs (spin-polarised): from 37 s (12 atoms, 260 k-points, cell with vacuum) to 69 s (12 atoms, 240 k-points, cell with vacuum) on 16 vCPUs (AMD EPYC), summing to 5.6 min.", "Together these used 2.8 vCPU-hours.", "These runs were for 4 cuts of its faces together."]}}